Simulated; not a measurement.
{"material": "amorphous SiO₂/largely crystalline HfO₂ with an oxide layer of Pm", "family": "dipole layers between amorphous silica and largely crystalline hafnia", "design": {"dopant": "Pm", "codopant": null, "share": 50}, "added_cations_1e14_per_cm2": {"Pm": 7.26}, "method": "Learned potentials made this structure. NEP89 quenched the two films, and PET-MAD relaxed them, and then, with every mass set to 25 u, melted the middle of the stack at 5000 K, held it at 3200 K for 4.5 ps, cooled it to 1400 K in 9 ps and then to 100 K, and relaxed it. r²SCAN in our DFT code at 500 eV (PAW, Γ point, dipole correction) then relaxed it for up to 12 steps, towards 0.12 eV/Å. Atoms tagged 0 stayed where the potentials put them, and those tagged 2 moved as one body. The undoped stacks' and crystalline oxides' values were calculated beforehand in our DFT code, with the same PAW files. A threshold shift is the vacuum step of a blank, which is the same stack with a layer of HfO₂, less this stack's. The learned potential is poor for open 4f shells, so it melted La in place of Pm, and only the DFT relaxation tells the two apart. There Pm is trivalent, with its 4f electrons held in the core, so their levels are left out of the gap.", "check_against_measurements": "This method missed its check: for six elements, differences between mean shifts were 0.32 V off, where 0.25 was allowed and predicting no change gives 0.44. That supports a large change's direction, and not its size. The other quantities are unchecked. No measured shift was compared for Pm.", "limits": "There is no silicon channel, gate metal or fixed charge, and the layer was put at the interface by hand. The potentials have no explicit long-range electrostatics. PET-MAD's energies favour large dipoles more than r²SCAN's do, so it probably exaggerates differences between layers. The slab's free faces can set its gap. The melt's height is fixed by an assumed volume for each oxide, which the added thickness mostly repeats.", "note": "This is one small glass. Its step scatters from glass to glass by 0.6 to 1.2 V, depending on the layer, so only the mean of many is a prediction. A state's shares are as our DFT code divides it among the atoms, and another division would give other shares.", "caution": "Some of these results are doubtful; see the notes after them.", "zero_of_the_shifts": "The blank only adds HfO₂ to HfO₂, which should shift nothing, yet its vacuum step lies 0.26 ± 0.05 V from that of the stack with no layer, for an unknown cause. So the zero of these shifts is unsure by about that much, and those from the blank were mostly more negative than the measured ones.", "threshold_shift_of_all_cells_V": {"mean": -0.532, "standard_error": 0.08, "cells": 127, "mean_from_the_stack_with_no_layer": -0.267}, "r2SCAN": {"vacuum_step_hafnia_less_silica_eV": -0.984, "slab_gap_eV": 4.392, "highest_filled_state_shares": {"O": 0.95, "Si": 0.01, "Hf": 0.01, "Pm": 0.03}, "lowest_empty_state_shares": {"O": 0.51, "Si": 0.01, "Hf": 0.36, "Pm": 0.12}, "threshold_shift_V": -0.878, "largest_force_left_eV_per_angstrom": 0.099, "dopants": {"Pm": {"effective_coordination_number": 6.13, "oxygen_bond_angstrom": 2.413, "share_of_its_oxygens_on_Si": 0.5, "share_of_its_oxygens_on_Hf": 0.47}}, "Si_O_Si_bridges": 43, "oxygens_on_one_Si": 10, "O_O_bonds": 0}, "structure_from_the_learned_potentials": {"cell_angstrom": [10.5, 10.5, 29.0], "elements": "O O O O Si O Si O O O O O Si O O Si Si Si O Si Si O O O Si O Si O O Si O O O Si O O O O O Si Si O O Si O O O O O Si Si O O O O O O Si Si O Si O O O Si Si O O Si O O Si O Hf Hf O O O O O O O O O O O O Hf O O Hf Hf O O O Hf Hf O O Hf O Hf Hf O Hf Hf Hf Hf O O Hf O Hf O O O O O O O O O O Hf O O O O Hf Hf Hf Hf O O O O Hf O Hf O O Hf O O Pm O O Pm O Pm O O Pm Pm Pm O O O O Pm O O O Pm", "tags": "01001111001000010100011011110001001000001110110010001011111100011010110121211222221112211222122211121112112111222212111121112122211212222221211111111111111111111111", "positions_angstrom": [[7.958, 3.794, 7.604], [6.264, 8.728, 9.964], [5.118, 6.359, 5.304], [9.864, 5.05, 6.053], [2.97, 9.566, 9.58], [0.893, 2.719, 9.825], [3.077, 4.009, 11.152], [4.205, 9.54, 13.285], [9.252, 0.925, 7.755], [0.346, 1.408, 5.622], [2.676, 2.806, 12.124], [6.62, 9.999, 7.618], [1.799, 3.466, 8.566], [5.679, 4.941, 7.393], [5.818, 0.955, 5.445], [6.406, 7.301, 10.662], [1.825, 1.175, 6.3], [4.106, 8.322, 12.249], [1.164, 7.209, 6.511], [4.845, 2.131, 5.996], [5.746, 4.946, 5.76], [6.391, 3.623, 9.682], [6.356, 0.594, 12.439], [1.703, 10.051, 6.305], [0.958, 1.226, 10.513], [3.245, 1.587, 14.548], [8.657, 2.847, 13.563], [5.52, 6.077, 10.126], [5.318, 7.782, 7.634], [0.31, 5.913, 7.085], [3.46, 8.271, 5.959], [0.696, 6.663, 13.514], [8.858, 8.914, 8.784], [5.643, 9.071, 8.567], [3.379, 8.57, 10.823], [2.117, 8.838, 8.384], [7.311, 4.863, 5.295], [4.976, 3.59, 5.244], [1.847, 2.175, 7.588], [2.095, 8.552, 6.786], [9.357, 7.483, 9.417], [7.116, 4.999, 11.948], [7.811, 0.58, 10.056], [9.296, 1.217, 6.126], [3.465, 7.649, 18.384], [3.077, 3.88, 9.504], [4.357, 10.012, 8.885], [9.771, 6.56, 8.11], [5.401, 5.809, 17.863], [6.4, 3.652, 8.077], [5.002, 7.804, 6.034], [8.697, 2.614, 5.55], [10.372, 7.35, 10.615], [8.28, 0.032, 5.576], [10.343, 0.232, 9.927], [8.26, 2.326, 12.046], [2.22, 5.346, 11.573], [9.001, 0.016, 9.071], [7.741, 0.822, 11.659], [7.96, 6.95, 10.283], [6.719, 10.214, 5.981], [3.318, 1.574, 5.722], [5.481, 2.404, 7.506], [0.632, 1.137, 12.15], [10.125, 0.313, 13.188], [8.514, 4.124, 6.107], [2.331, 0.418, 10.19], [6.064, 8.851, 5.356], [6.026, 4.686, 10.848], [3.244, 7.246, 13.116], [1.253, 4.799, 7.817], [2.099, 6.078, 13.04], [6.432, 2.344, 21.933], [9.156, 9.255, 19.561], [7.896, 2.342, 23.325], [8.33, 7.748, 13.924], [10.435, 4.156, 20.077], [1.178, 5.845, 21.936], [1.179, 9.349, 21.932], [1.181, 2.348, 21.942], [9.154, 9.358, 21.735], [3.942, 7.598, 23.691], [7.571, 9.326, 16.423], [4.952, 4.111, 20.095], [2.036, 9.419, 19.33], [6.749, 4.09, 23.755], [3.906, 9.359, 21.736], [1.384, 0.68, 18.461], [7.907, 0.307, 19.221], [3.941, 4.096, 23.702], [5.318, 7.593, 22.226], [7.901, 5.842, 23.324], [5.28, 2.434, 17.908], [1.504, 7.597, 23.744], [9.157, 2.346, 21.743], [5.312, 0.595, 22.225], [8.911, 2.206, 19.268], [5.162, 7.641, 20.181], [4.784, 3.657, 15.594], [0.063, 0.598, 22.227], [5.131, 0.577, 20.191], [4.262, 5.96, 19.564], [4.103, 9.357, 19.497], [6.754, 7.593, 23.751], [3.743, 1.998, 16.493], [6.664, 0.417, 17.393], [7.901, 9.346, 23.321], [4.219, 2.254, 19.624], [5.221, 7.654, 15.736], [1.821, 0.731, 16.492], [2.651, 5.845, 23.321], [6.428, 9.344, 21.936], [2.649, 2.346, 23.33], [9.188, 4.097, 23.699], [5.656, 9.341, 18.18], [1.497, 0.595, 23.754], [2.253, 3.603, 16.646], [8.067, 4.162, 19.053], [7.838, 6.386, 16.555], [10.361, 0.596, 20.011], [9.188, 0.594, 23.7], [10.478, 7.536, 20.087], [3.509, 0.663, 18.29], [9.116, 5.82, 19.536], [6.746, 0.595, 23.75], [1.635, 7.634, 16.381], [3.939, 0.598, 23.698], [1.5, 4.099, 23.756], [0.066, 7.598, 22.223], [1.114, 4.024, 18.368], [6.437, 7.569, 17.358], [0.065, 4.094, 22.23], [10.468, 2.319, 18.029], [9.156, 5.848, 21.739], [9.193, 7.599, 23.692], [3.908, 5.842, 21.739], [2.65, 9.349, 23.32], [3.906, 2.35, 21.744], [5.313, 4.091, 22.23], [2.423, 5.52, 18.861], [6.43, 5.841, 21.939], [1.406, 7.626, 18.418], [2.242, 2.529, 19.261], [8.016, 7.578, 19.078], [1.385, 2.945, 14.129], [5.39, 0.707, 15.822], [7.905, 2.028, 17.447], [9.202, 6.214, 12.37], [0.393, 9.753, 14.099], [9.613, 7.756, 15.772], [5.694, 7.734, 12.121], [10.467, 5.862, 17.989], [3.578, 5.834, 16.11], [6.524, 9.18, 14.187], [6.912, 4.018, 16.788], [7.351, 3.045, 14.473], [9.717, 4.058, 13.526], [9.616, 1.571, 14.148], [4.678, 4.121, 11.595], [2.525, 9.579, 15.034], [8.8, 10.268, 12.412], [10.385, 9.157, 17.939], [2.587, 4.985, 14.143], [5.144, 2.442, 13.501]]}, "structure_after_r2SCAN": {"cell_angstrom": [10.5, 10.5, 29.0], "elements": "O O O O Si O Si O O O O O Si O O Si Si Si O Si Si O O O Si O Si O O Si O O O Si O O O O O Si Si O O Si O O O O O Si Si O O O O O O Si Si O Si O O O Si Si O O Si O O Si O Hf Hf O O O O O O O O O O O O Hf O O Hf Hf O O O Hf Hf O O Hf O Hf Hf O Hf Hf Hf Hf O O Hf O Hf O O O O O O O O O O Hf O O O O Hf Hf Hf Hf O O O O Hf O Hf O O Hf O O Pm O O Pm O Pm O O Pm Pm Pm O O O O Pm O O O Pm", "tags": "01001111001000010100011011110001001000001110110010001011111100011010110121211222221112211222122211121112112111222212111121112122211212222221211111111111111111111111", "positions_angstrom": [[7.958, 3.794, 7.604], [6.304, 8.687, 9.938], [5.118, 6.359, 5.304], [9.864, 5.05, 6.053], [2.98, 9.561, 9.573], [0.854, 2.725, 9.759], [3.057, 4.046, 11.065], [4.414, 9.486, 13.181], [9.252, 0.925, 7.755], [0.346, 1.408, 5.622], [2.413, 2.834, 11.834], [6.62, 9.999, 7.618], [1.799, 3.466, 8.566], [5.679, 4.941, 7.393], [5.818, 0.955, 5.445], [6.451, 7.248, 10.602], [1.825, 1.175, 6.3], [4.197, 8.266, 12.181], [1.164, 7.209, 6.511], [4.845, 2.131, 5.996], [5.746, 4.946, 5.76], [6.399, 3.569, 9.673], [6.548, 0.628, 12.396], [1.703, 10.051, 6.305], [1.067, 1.266, 10.509], [3.863, 1.831, 14.072], [9.114, 2.824, 13.468], [5.562, 6.018, 10.082], [5.318, 7.782, 7.634], [0.31, 5.913, 7.085], [3.46, 8.271, 5.959], [0.714, 6.623, 13.422], [8.858, 8.914, 8.784], [5.643, 9.071, 8.567], [3.414, 8.539, 10.789], [2.117, 8.838, 8.384], [7.311, 4.863, 5.295], [4.976, 3.59, 5.244], [1.847, 2.175, 7.588], [2.095, 8.552, 6.786], [9.374, 7.48, 9.41], [7.07, 4.782, 11.982], [7.918, 0.559, 10.058], [9.296, 1.217, 6.126], [3.977, 7.574, 17.947], [3.105, 3.91, 9.424], [4.357, 10.012, 8.885], [9.771, 6.56, 8.11], [5.932, 5.742, 17.428], [6.4, 3.652, 8.077], [5.002, 7.804, 6.034], [8.697, 2.614, 5.55], [10.388, 7.33, 10.604], [8.28, 0.032, 5.576], [10.455, 0.24, 9.895], [8.545, 2.276, 12.013], [2.327, 5.456, 11.467], [9.098, 0.01, 9.072], [7.942, 0.798, 11.65], [7.994, 6.862, 10.256], [6.719, 10.214, 5.981], [3.318, 1.574, 5.722], [5.481, 2.404, 7.506], [0.818, 0.978, 12.126], [10.319, 0.222, 13.17], [8.514, 4.124, 6.107], [2.422, 0.456, 10.137], [6.064, 8.851, 5.356], [6.001, 4.628, 10.822], [3.258, 7.291, 13.098], [1.253, 4.799, 7.817], [2.147, 6.066, 12.981], [7.016, 2.262, 21.424], [9.708, 9.178, 19.063], [8.481, 2.26, 22.817], [8.489, 7.582, 13.59], [10.999, 4.084, 19.588], [1.763, 5.762, 21.428], [1.764, 9.267, 21.424], [1.766, 2.266, 21.434], [9.739, 9.276, 21.227], [4.527, 7.516, 23.183], [8.053, 9.231, 15.97], [5.521, 4.033, 19.597], [2.549, 9.388, 18.757], [7.333, 4.008, 23.246], [4.49, 9.277, 21.228], [1.948, 0.699, 17.965], [8.476, 0.233, 18.757], [4.526, 4.014, 23.194], [5.903, 7.511, 21.718], [8.486, 5.759, 22.816], [5.888, 2.319, 17.457], [2.088, 7.515, 23.236], [9.742, 2.263, 21.235], [5.897, 0.513, 21.716], [9.48, 2.138, 18.803], [5.733, 7.572, 19.661], [5.319, 3.77, 15.31], [0.647, 0.515, 21.719], [5.676, 0.502, 19.688], [4.801, 5.884, 19.095], [4.626, 9.293, 18.999], [7.339, 7.51, 23.242], [4.318, 1.965, 16.001], [7.214, 0.412, 16.952], [8.486, 9.264, 22.813], [4.772, 2.185, 19.139], [5.695, 7.555, 15.375], [2.342, 0.741, 15.955], [3.236, 5.762, 22.813], [7.013, 9.262, 21.428], [3.234, 2.264, 22.822], [9.773, 4.014, 23.19], [6.169, 9.319, 17.699], [2.082, 0.512, 23.246], [2.772, 3.459, 16.222], [8.604, 4.095, 18.652], [8.371, 6.268, 16.275], [10.941, 0.52, 19.493], [9.773, 0.512, 23.192], [11.056, 7.457, 19.592], [4.043, 0.628, 17.782], [9.655, 5.757, 19.039], [7.33, 0.513, 23.242], [2.176, 7.54, 15.902], [4.524, 0.515, 23.19], [2.085, 4.016, 23.248], [0.651, 7.515, 21.715], [1.663, 3.97, 17.886], [6.955, 7.513, 16.97], [0.65, 4.012, 21.722], [11.021, 2.264, 17.532], [9.74, 5.765, 21.231], [9.778, 7.516, 23.184], [4.493, 5.76, 21.23], [3.234, 9.267, 22.812], [4.49, 2.267, 21.236], [5.898, 4.009, 21.722], [3.046, 5.407, 18.227], [7.014, 5.758, 21.431], [1.907, 7.556, 17.913], [2.787, 2.475, 18.818], [8.546, 7.524, 18.687], [1.793, 2.807, 14.023], [5.984, 0.698, 15.35], [8.466, 2.002, 17.027], [9.3, 6.052, 12.226], [0.552, 9.591, 14.019], [9.99, 7.662, 15.311], [5.746, 7.619, 12.063], [11.02, 5.779, 17.51], [4.105, 5.789, 15.745], [6.761, 9.13, 13.94], [7.39, 4.011, 16.537], [7.858, 3.184, 14.383], [10.182, 3.992, 13.273], [9.952, 1.526, 14.129], [4.649, 4.045, 11.554], [2.726, 9.409, 14.72], [8.943, 10.227, 12.444], [10.849, 8.968, 17.39], [2.711, 4.958, 14.009], [5.837, 2.693, 13.295]]}, "notes_on_the_results": {"known_limit": "Where our DFT code holds a lanthanide's 4f shell in the core, it uses pslibrary's PAW files with an added f projector. That projector was set by agreement with VASP, so a repeat in VASP isn't wholly independent. "}, "run_times": ["melt and quench of 2 cells with the learned potential PET-MAD, 64 runs (164 atoms): 2,072 to 5,028 s each on 4 vCPUs (AMD EPYC, Intel Xeon).", "r²SCAN relaxation in our DFT code, 128 runs (164 atoms): 156 to 1,005 s each on 16 vCPUs (AMD EPYC, Intel Xeon).", "HSE06 single point in our DFT code, 4 runs (164 atoms): 430 to 716 s each on 16 vCPUs (AMD EPYC, Intel Xeon)."]}